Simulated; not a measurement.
{"formula": "CaLa2Se4", "space_group": "I-42d", "property": "surface energy and band edges", "of": {"face": "(1 0 1)", "terminations": ["half a plane of La, with Se at 0.67 Å and Ca at 0.80 Å beneath it as cut", "half a plane of La, with Se at 0.67 Å and Ca at 0.80 Å beneath it as cut"]}, "method": {"name": "r²SCAN+rVV10 on a slab, with HSE06 for the band edges that are marked so", "program": "dft", "known_error": "In our tests on ten faces, ionisation energies were on average 0.4 eV off in HSE06 and 0.8 in r²SCAN, and up to 1.1 and 1.7 too low (MgO), and seven faces' affinities 0.3 and 0.4 eV off on average, and up to 0.9 and 1.2; the surface energy is untested."}, "notes": ["The band edges are the crystal's own, and leave out the face's states in the gap, which either side may hold.", "The cut leaves half of one plane on each side, and a face that ends in a whole plane can have very different values.", "The cut breaks 10.5 Ca–Se (2.99 to 3.25 Å) and 10.5 La–Se (3.01 to 3.26 Å) bonds per nm², for the two new faces together.", "The slab's two sides end in the same planes, but their atoms may lie differently, so its energy and stress are their means, and any pair of numbers has one for each.", "The slab is bare and stoichiometric. A learned potential (PET-OMat) chose its cut and starting positions, from which r²SCAN+rVV10 relaxed it, with its middle held. A reconstruction may have been missed.", "The remaining notes are on the crystal's structure and ground state.", "The gap in r²SCAN+rVV10 is typically 20 to 30% too narrow, by our tests."], "structure": {"cell": {"a": 8.986, "c": 9.066}, "sites": [["Ca", "4a", 0, 0, 0], ["La", "8d", 0.3713, 0.25, 0.125], ["Se", "16e", 0.073, 0.18, 0.3025]], "relaxed_in": "r²SCAN+rVV10", "starting_structure": "a calculated one, made by putting other elements into a structure from the Materials Project or the Crystallography Open Database and relaxing it with the learned potential PET-OMat", "slab": {"atoms": 84, "thickness_A": 19.1, "surface_cell": {"a": 7.81, "b": 14.91, "gamma": 80.2}}}, "values": {"mean_surface_energy_J_per_m2": 0.91, "ionisation_energy_eV": [4.38, 4.33], "electron_affinity_eV": [2.23, 2.18], "ionisation_energy_hse06_eV": [4.6, 4.55], "electron_affinity_hse06_eV": [2.03, 1.98], "empty_surface_states_below_conduction_bottom_eV": 0.26, "mean_tensile_surface_stress_averaged_over_directions_N_per_m": -0.1, "outer_atoms_move_out_from_slab_middle_A": [{"La": -0.33}, {"La": -0.32}]}, "ground_state": {"method": "r²SCAN+rVV10", "program": "dft", "energy_above_hull_meV_per_atom": 6, "magnetic_order": "none"}, "run_times": {"this_property": ["The learned potential PET-OMat, first guess at the structure, which DFT may not use (14 atoms): 9 s on 4 vCPUs (Intel Xeon).", "The learned potential PET-OMat, screening and relaxations of candidate slabs, 4 runs (at most 128 atoms): from 47 s (1 face) to 3.8 min (12 faces) on 16 vCPUs (Intel Xeon), summing to 6.7 min.", "r²SCAN+rVV10 single point, 33 runs: from 12 s (42 atoms, 4 k-points, cell with vacuum) to 10 min (84 atoms, 28 k-points, cell with vacuum) on 16 vCPUs, summing to 55 min.", "r²SCAN+rVV10 single point, 4 runs (14 atoms): from 22 s (54 k-points) to 48 s (42 k-points) on 4 vCPUs (Intel Xeon), summing to 2.1 min.", "r²SCAN+rVV10 single point (140 atoms, 28 k-points, cell with vacuum): 19 min on 32 vCPUs (Intel Xeon).", "r²SCAN+rVV10 relaxation in a fixed cell, 10 runs (cell with vacuum): from 27 s (42 atoms, 4 k-points, 5 steps) to 2.2 min (140 atoms, 2 k-points, 6 steps) on 16 vCPUs, summing to 10 min.", "r²SCAN+rVV10 single point with band energies, 5 runs (cell with vacuum): from 2.2 min (70 atoms, 9 k-points, bands at 14 k-points) to 13 min (140 atoms, 6 k-points, bands at 17 k-points) on 16 vCPUs (AMD EPYC), summing to 25 min.", "r²SCAN+rVV10 single point with band energies (14 atoms, 3×3×3 k-mesh, bands at 1 k-point): 18 s on 4 vCPUs (Intel Xeon).", "HSE06 single point with band energies (14 atoms, 3×3×3 k-mesh, bands at 1 k-point): 22 s on 16 vCPUs (Intel Xeon).", "HSE06 single point, 5 runs (cell with vacuum): from 86 s (42 atoms, 4 k-points) to 5.0 min (84 atoms, 2 k-points) on 16 vCPUs (AMD EPYC), summing to 12 min.", "Together these used 39 vCPU-hours.", "These runs were for 9 cuts of its faces together."]}}